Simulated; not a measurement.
{"formula": "C12H10ClNO2Ru", "space_group": "P-1", "property": "relaxed structure and formation energy", "method": {"name": "r²SCAN+rVV10", "program": "dft", "known_error": "On molecular and organic crystals with hydrogen in our tests, none with a Hubbard U, it put 14 formation energies 0.1 eV per atom below their measured enthalpies, and made volumes 5% too small, on average. Its competing phases and elements may have used any of our builds. Put on one zero, their energies agreed within 0.13 meV per atom in nine of ten, but about one magnetic run in fifty ended in another state."}, "notes": ["The hull is built from a list of measured and predicted phases of these elements, in the same method. Most of those were relaxed by a learned potential and then loosely by DFT, which in a few left the potential's cell as it was.", "In our tests the cohesive energies of 22 transition metals missed by 0.4 eV per atom on average, and a compound carries its elements' errors in proportion.", "The formation energy leaves out zero-point energy, which matters with so much hydrogen.", "The cohesive energy is relative to free atoms, and not to free molecules.", "An organic compound can lie far above the hull and still keep, since its bonds change only over high barriers.", "The groups are judged by their atoms' distances, and leave out bonds to metals.", "A label such as H1 counts that element's sites, in the structure's order.", "The formation energy is relative to N₂ molecules, H₂ molecules, hcp Ru, graphite, O₂ molecules and Cl₂ molecules.", "Our list of phases has no other structure of this formula, so none was compared.", "In a crystal of molecules, the gap in r²SCAN+rVV10 was typically 35 to 45% narrower than by G₀W₀ in our tests."], "structure": {"cell": {"a": 6.258, "b": 8.568, "c": 10.73, "alpha": 75.02, "beta": 76.97, "gamma": 78.79}, "sites": [["N", "2i", 0.2239, 0.2552, 0.3631], ["H", "2i", 0.0595, 0.7738, 0.0225], ["H", "2i", 0.0188, 0.9704, 0.1556], ["H", "2i", 0.2181, 0.0076, 0.4377], ["H", "2i", 0.2116, 0.4184, 0.8924], ["H", "2i", 0.2788, 0.0105, 0.6545], ["H", "2i", 0.2807, 0.5314, 0.5207], ["H", "2i", 0.3148, 0.2803, 0.7007], ["H", "2i", 0.3613, 0.9176, 0.2411], ["H", "2i", 0.3639, 0.8779, 0.8424], ["H", "2i", 0.437, 0.6343, 0.0174], ["Ru", "2i", 0.1714, 0.267, 0.1765], ["C", "2i", 0.0978, 0.1945, 0.0106], ["C", "2i", 0.1402, 0.0525, 0.1116], ["C", "2i", 0.215, 0.543, 0.275], ["C", "2i", 0.236, 0.1205, 0.4594], ["C", "2i", 0.2403, 0.3989, 0.3866], ["C", "2i", 0.27, 0.1247, 0.5817], ["C", "2i", 0.2518, 0.305, 0.9618], ["C", "2i", 0.2724, 0.4121, 0.5067], ["C", "2i", 0.2893, 0.2723, 0.6061], ["C", "2i", 0.3371, 0.0228, 0.1617], ["C", "2i", 0.4504, 0.2758, 0.014], ["C", "2i", 0.4935, 0.1351, 0.1124], ["O", "2i", 0.1702, 0.5095, 0.1736], ["O", "2i", 0.2334, 0.6804, 0.2821], ["Cl", "2i", 0.2153, 0.692, 0.7226]], "relaxed_in": "r²SCAN+rVV10", "before_relaxation": {"source": "a measured one from the Crystallography Open Database", "space_group": "P-1", "cell": {"a": 6.38, "b": 8.572, "c": 10.854, "alpha": 75.94, "beta": 77.25, "gamma": 79.78}, "sites": [["N", "2i", 0.2235, 0.2559, 0.3611], ["H", "2i", 0.0193, 0.7697, 0.0318], ["H", "2i", 0.0261, 0.9933, 0.1316], ["H", "2i", 0.2166, 0.0201, 0.4371], ["H", "2i", 0.2501, 0.4035, 0.8982], ["H", "2i", 0.2688, 0.027, 0.642], ["H", "2i", 0.2823, 0.5118, 0.5233], ["H", "2i", 0.3056, 0.2742, 0.6861], ["H", "2i", 0.3432, 0.93, 0.2206], ["H", "2i", 0.3914, 0.8908, 0.8466], ["H", "2i", 0.4365, 0.6568, 0.0072], ["Ru", "2i", 0.1741, 0.2708, 0.1746], ["C", "2i", 0.1075, 0.2055, 0.0053], ["C", "2i", 0.1351, 0.0633, 0.1029], ["C", "2i", 0.2224, 0.5434, 0.2779], ["C", "2i", 0.2319, 0.1203, 0.4549], ["C", "2i", 0.2425, 0.3974, 0.388], ["C", "2i", 0.2624, 0.1239, 0.5772], ["C", "2i", 0.2674, 0.3088, 0.964], ["C", "2i", 0.2711, 0.4097, 0.5072], ["C", "2i", 0.2832, 0.2697, 0.6034], ["C", "2i", 0.3231, 0.0263, 0.1567], ["C", "2i", 0.4556, 0.2722, 0.0203], ["C", "2i", 0.4826, 0.1329, 0.1157], ["O", "2i", 0.1807, 0.5114, 0.1763], ["O", "2i", 0.2447, 0.677, 0.2896], ["Cl", "2i", 0.205, 0.6896, 0.7291]]}}, "values": {"formation_energy_eV_per_atom": -0.191, "energy_above_hull_meV_per_atom": 227, "cohesive_energy_eV_per_atom": 5.17, "band_gap_eV": 2.48, "gap_is_direct": false, "least_direct_gap_eV": 2.56, "density_g_per_cm3": 2.09, "volume_Å3_per_atom": 9.92, "magnetic_order": "none", "covalent_groups_of_non_metals_per_formula_unit": {"C6H4NO2": 1, "C6H6": 1}, "dimensions_of_bonding": 0, "is_polar": false, "nearest_neighbours_Å": {"H–C": 1.08, "C–O": 1.23, "N–C": 1.34, "Ru–O": 2.07, "Ru–Cl": 2.42}, "neighbours": {"N": "2 C at 1.34 and 1.35 Å (119° apart) and 1 Ru at 2.08 Å", "H1, H2, H3, H4, H5, H6, H7, H8, H9 and H10": "1 C at 1.08 Å", "Ru": "1 O at 2.07 Å, 1 N at 2.08 Å, 6 C at 2.17 to 2.20 Å and 1 Cl at 2.42 Å [2 more C at 2.91 Å]", "C1, C2, C7, C10, C11 and C12": "1 H at 1.08 Å, 2 C at 1.40 to 1.43 Å (C–C–C 120°) and 1 Ru at 2.17 to 2.20 Å", "C3": "2 O at 1.23 and 1.30 Å (124° apart) and 1 C at 1.49 Å", "C4": "1 H at 1.08 Å, 1 N at 1.34 Å and 1 C at 1.39 Å (N–C–C 122°)", "C5": "1 N at 1.35 Å and 2 C at 1.38 and 1.49 Å", "C6, C8 and C9": "1 H at 1.08 Å and 2 C at 1.38 to 1.39 Å (C–C–C 119°)", "O1": "1 C at 1.30 Å and 1 Ru at 2.07 Å (C–O–Ru 118°)", "O2": "1 C at 1.23 Å", "Cl": "1 Ru at 2.42 Å"}, "lowest_mixture_of_other_formulas": [{"formula": "C", "share_of_atoms": 0.426}, {"formula": "H2O", "space_group": "R-3", "share_of_atoms": 0.222, "formation_energy_eV_per_atom": -1.067, "structure_is_from": "the Materials Project"}, {"formula": "NH4Cl", "space_group": "P-43m", "share_of_atoms": 0.222, "formation_energy_eV_per_atom": -0.706, "structure_is_from": "the Materials Project"}, {"formula": "CH4", "space_group": "I-43m", "share_of_atoms": 0.093, "formation_energy_eV_per_atom": -0.258, "structure_is_from": "the Materials Project"}, {"formula": "Ru", "share_of_atoms": 0.037}], "energy_above_that_mixture_meV_per_atom": 227}, "measured": ["Measured at 150 K: a = 6.380 Å, b = 8.572 Å, c = 10.854 Å, α = 75.94°, β = 77.25° and γ = 79.78° (Camm et al., Dalton Transactions, 2009; COD 7002990). The relaxed volume is 3.8% smaller. In the measured cell, the relaxed fractional coordinates put every atom but H within 0.13 Å of its measured place, and every H within 0.29 Å. A measured place of H is often rough, above all where it was found with X-rays, which hardly see H and put it too near the atom that it is bonded to."], "notes_on_the_results": {"notes": ["DFT reaches this structure both by itself and after a learned potential has taken the relaxation's first steps. No distortion of lower symmetry was looked for, except any that an order of spins or orbitals brings, so the crystal may be unstable against one.", "The strongest bonds, judged by their lengths, form separate RuC₁₂O₂NH₁₀Cl groups, and the shortest contact between those is H–H at 2.17 Å. Between atoms other than H it is C–O at 3.02 Å.", "No moments survive from a start with parallel spins.", "The band gap is indirect, from the zone-boundary point k = (0.5, 0.5, 0.5) to the zone-boundary point k = (0, 0.5, 0). The least direct gap lies at a point near k = (0.33, 0.09, 0.62). Here k is in the reciprocal axes of the conventional cell."]}, "run_times": {"relaxation_and_ground_state": ["The learned potential PET-MAD, first guess at the structure, which DFT may not use (54 atoms): 37 s on 4 vCPUs (AMD EPYC).", "r²SCAN+rVV10 single point, 2 runs (54 atoms, spin-polarised): 19 s (18 k-points) and 20 s (24 k-points) on 16 vCPUs (Intel Xeon).", "r²SCAN+rVV10 relaxation, 4 runs (54 atoms): from 14 s (12 k-points, 4 steps) to 49 s (18 k-points, 15 steps) on 16 vCPUs (Intel Xeon), summing to 1.9 min.", "r²SCAN+rVV10 single point with band energies, 3 runs (54 atoms, 24 k-points): from 13 s (bands at 15 k-points) to 37 s (bands at 81 k-points) on 16 vCPUs (Intel Xeon), summing to 77 s.", "Together these used 64 vCPU-minutes."]}}